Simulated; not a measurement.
{"formula": "Ba3InP3", "space_group": "Cmce", "property": "refractive index and optical absorption", "method": {"name": "r²SCAN+rVV10 by independent particles, moved to HSE06's gap, without excitons, local fields, phonons or spin–orbit coupling", "program": "dft", "known_error": "In our tests on 54 crystals with direct gaps over 1.2 eV, it missed the refractive index measured below the gap by 3% on average, while Abbe numbers were about a quarter too high, and absorption near the edge was often only half the measured."}, "notes": ["The onsets share the error of HSE06's gap. In our tests on 150 semiconductors to which it gave 1 to 4 eV, HSE06 missed the measured gap by 0.3 eV on average, and was up to about 1 eV too narrow in ionic ones."], "caution": "Some of these results are doubtful; see the notes after them.", "values": {"refractive_index_at_long_wavelengths": 2.83, "electronic_permittivity": 8.03, "refractive_index_at_589_nm": 3.37, "refractive_index_at_589_nm_by_polarisation": {"along a": 3.52, "along b": 3.29, "along c": 3.3}, "birefringence_at_long_wavelengths": 0.093, "birefringence_at_589_nm": 0.224, "abbe_number": null, "onset_of_direct_absorption_at_1_per_μm_eV": 1.42, "onset_above_band_gap_eV": 0.14, "onset_of_direct_absorption_at_10_per_μm_eV": 2.21, "direct_absorption_at_589_nm_per_μm": 8.6, "efficiency_of_an_ideal_solar_cell_0.5_μm_thick_by_direct_absorption_percent": 28.3}, "structure": {"cell": {"a": 19.836, "b": 6.886, "c": 13.158}, "sites": [["Ba", "8f", 0, 0.1681, 0.152], ["Ba", "16g", 0.1771, 0.1801, 0.8686], ["In", "8d", 0.4136, 0, 0], ["P", "8f", 0, 0.2128, 0.3998], ["P", "16g", 0.1593, 0.2054, 0.6215]], "relaxed_in": "r²SCAN+rVV10", "starting_structure": "a guess, made by putting other elements into another crystal's structure, and relaxing or resizing it with learned potentials"}, "ground_state": {"method": "r²SCAN+rVV10", "program": "dft", "energy_above_hull_meV_per_atom": 27, "magnetic_order": "none"}, "notes_on_the_results": {"notes": ["Every transition is moved up by 0.40 eV, which makes the least direct gap 1.28 eV, as in HSE06. That is also its band gap.", "The transition across r²SCAN+rVV10's least direct gap, at Γ, is forbidden or nearly so: its Kane energy 2|p|²/m is under 0.01 eV. The first transition at that point whose mean Kane energy is 1 eV or more lies 0.75 eV higher.", "Some polarisation reaches 1 per μm at 1.41 eV, and at 1.73 eV all of them do, a spread of 0.32 eV. By axis, it is first reached at 1.73 eV along a, 1.42 eV along b and 1.41 eV along c.", "Up to 8 eV, the mean ε₂, smoothed by 0.1 eV, has a peak of 10 at 4.8 eV.", "Light of 589 nm lies above the direct gap, so the index there is the real part of a complex one, which we haven't tested and which can change fast with the wavelength. The mean index rises by 0.0995 from 656 to 486 nm, for an Abbe number of 23.8, which doesn't count, since the crystal absorbs at or near those wavelengths.", "Sunlight (AM1.5G) offers 36.3 mA/cm² above the band gap of 1.28 eV, of which a film 500 nm thick on a mirror, with no reflection at its front, absorbs 31.3. With only the radiative loss of a perfect absorber with that gap, a film's efficiency would be 28.3%.", "The remaining notes are on the crystal's structure and ground state.", "The crystal lies 27 meV per atom above another structure of this formula, one built by analogy with a form of Ba₃InAs₃, in space group Pnma.", "At its size, the gap in r²SCAN+rVV10 is typically 20 to 40% too narrow, by our tests, and can be under half the real one."]}, "run_times": {"this_property": ["HSE06 single point with band energies (28 atoms, 12 k-points, bands at 3 k-points): 37 s on 32 vCPUs (Intel Xeon).", "r²SCAN+rVV10 single point with independent-particle optics (28 atoms, 45 k-points, 331 bands, k·p interpolation between the k-points): 38 s on 16 vCPUs (AMD EPYC).", "r²SCAN+rVV10 single point with independent-particle optics (28 atoms, 45 k-points, 1 k-point for the optics, 105 empty bands): 54 s on 16 vCPUs (Intel Xeon).", "Together these used 44 vCPU-minutes."]}}